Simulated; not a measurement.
{"formula": "ScGaO3", "space_group": "C2/c", "property": "spin–orbit splittings at the band edges", "method": {"name": "r²SCAN with spin–orbit coupling", "program": "dft", "known_error": "In our tests on 11 semiconductors with no atom heavier than tellurium, r²SCAN's split-off energies were typically 5% under the measured ones (in Carrier and Wei, arXiv:cond-mat/0403409), while its gaps are usually too narrow, and its spin splittings have had only one test against measurement (Sakano et al., arXiv:1205.3005)."}, "notes": ["The bands, and so the gap, were made self-consistent with spin–orbit coupling, with no atom moved.", "The crystal has an inversion, which with time reversal keeps every level twofold, so no band's spins are split.", "Coordinates of k are in the reciprocal axes of the conventional cell.", "The remaining notes are on the crystal's structure and ground state.", "The gap in r²SCAN is typically 20 to 30% too narrow, by our tests."], "caution": "The crystal's structure or ground state is in some doubt; see the notes after the results.", "structure": {"cell": {"a": 9.753, "b": 9.09, "c": 5.386, "beta": 100.11}, "sites": [["Sc", "4e", 0, 0.0962, 0.25], ["Sc", "4e", 0, 0.7189, 0.25], ["Ga", "8f", 0.1952, 0.4077, 0.3], ["O", "8f", 0.1113, 0.0919, 0.6246], ["O", "8f", 0.1132, 0.2548, 0.1121], ["O", "8f", 0.1381, 0.4243, 0.6118]], "relaxed_in": "r²SCAN", "starting_structure": "a calculated one from the Alexandria database"}, "values": {"r²SCAN_gap_without_the_coupling_eV": 4.19, "r²SCAN_gap_with_the_coupling_eV": 4.19, "valence_top_at": "zone-boundary point k = (1, 0, 0)", "conduction_bottom_at": "Γ", "valence_spin_splitting_meV": 0, "valence_spin_splitting_coefficient_α_eV_Å": 0, "conduction_spin_splitting_meV": 0, "conduction_spin_splitting_coefficient_α_eV_Å": 0}, "ground_state": {"method": "r²SCAN", "program": "dft", "energy_above_hull_meV_per_atom": 7, "magnetic_order": "none"}, "notes_on_the_results": {"notes": ["Without the coupling, neither edge is a threefold level that lies clear of the other bands, so no split-off energy is given.", "The remaining notes are on the crystal's structure and ground state.", "The crystal lies 7 meV per atom above another structure of this formula, one from the Materials Project in space group P6_3cm."]}, "run_times": {"this_property": ["r²SCAN+SOC single point with band energies (20 atoms, 48 k-points, with a search for the band edges): 4.2 min on 16 vCPUs (AMD EPYC)."]}}